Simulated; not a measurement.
{"film": "amorphous Al–Sn–Zn oxide (Al:Sn:Zn = 1:2:4)", "atoms_in_a_cell": {"Al": 10, "Sn": 20, "Zn": 40, "O": 95}, "method": "Plane-wave PAW calculations in our DFT code, on periodic amorphous cells of 52 to 72 metal atoms, which a learned potential quenched and r²SCAN relaxed. The other methods are single points there, and the nuclei are at rest. DD-PBE0 has 1/ε∞ of exact exchange, and HISS is a double range-separated hybrid. DD-RSH-CAM has Thomas and Fermi's range here, counting any filled outer d shells, which isn't fitted to ε(q) as the published method's is. In the gaps that share is 0.287 and that range 1.28 Å⁻¹, while for ε∞ DD-PBE0's share is 1.11 over r²SCAN's ε∞ of the cell. The structures are from the one k-point (¼, ¼, ¼), and the levels and masses from a 2×2×2 mesh that includes Γ. Permittivities are by perturbation theory, with the field on a shifted 2×2×2 mesh in r²SCAN, and at that one k-point in DD-PBE0, which lowered a hybrid's ε∞ by 1% in a cell of InGaZnO₄. The middle of the smooth cutoff is at 540 eV, or 510 in the hybrids and 570 in TASK, and the ageing's trials were at 330.", "film's_making": "The film is modelled by 6 cubic and periodic cells of 165 atoms, with no surface and no hydrogen of their own. They're fully oxidised (Al at +3, Sn at +4, Zn at +2), so no cation dopes them, and they have no carriers. A learned potential cooled each from a melt, at 30 K/ps from 1,900 to 700 K, at no pressure. Its cations began mixed at random, and cells so small can't show whether they would separate. r²SCAN relaxed the cells to zero pressure, though a cube keeps a shear stress, mostly of 1 to 2 GPa, and aged them: it put a vacancy (neutral, and +2) or a proton at each O, or a hydride beside each metal atom, relaxed, undid that and relaxed again, and kept forms that were over 0.04 eV lower with no O–O or metal–metal bond. A wider search can still find lower ones. A sputtered or ALD film isn't made so, and its structure may differ.", "definitions": "The gap is from the highest filled level to the lowest empty one. The former is a localised tail state, so it isn't a Tauc gap. An edge's zero is the electrostatic potential within 0.5 Å of the O nuclei, less the free atom's, as a mean. It depends on the PAW datasets, so only changes between films in one method mean anything. Those aren't band offsets, since the zero moves with O's neighbours, as a core level does. The mass is the mean of three at the conduction band's minimum, with no carriers. The ions' part is harmonic and at fixed strain, and one soft mode can raise it greatly, so a film's is its cells' median. A metal atom is bonded to each O within 2.35 Å for Al, 2.6 Å for Sn and 2.5 Å for Zn. The number of atoms that a state is spread over is the inverse of the sum of their shares' squares. Bragg strength is the mean of the three largest |⟨exp(ik·r)⟩|², and crystal-like atoms are counted by Steinhardt's q₆, each for the more ordered of the cations and the anions. A cell that passed 0.35 or 25% was dropped.", "known_errors": "The following tests are of the same methods in amorphous In–Ga–Zn oxides, and not in this film. In one cell of InGaZnO₄, Γ alone gave gaps within 0.05 eV (1.1%) of this mesh's in r²SCAN, TASK, HSE06, PBE0, DD-RSH-CAM and G₀W₀, and finer meshes raised r²SCAN's ε∞ by 0.4%. G₀W₀'s gap there, at Γ, was 21% wider from HSE06 than from r²SCAN. Before any ageing, eight cells of InGaZnO₄ that were three times as large had mean gaps at Γ 11 ± 4% narrower in r²SCAN and 7 ± 2% in HSE06 than eight of 168 atoms (with standard errors). So the gap isn't converged in size, probably since a larger cell holds a deeper tail state. In r²SCAN those cells were 1.3 ± 0.8% denser, and their mean bonds 0.1 to 0.2% longer. For ten cells drawn at random across the films, r²SCAN in VASP (at 600 eV, with its own PAW datasets) gave gaps at Γ 1.2 to 2.7% narrower than our DFT code's, and pressures of 0.8 to 1.1 GPa, which our DFT code's stiffnesses turn into 0.8 to 1.2% more volume. With harder datasets, at 750 eV and Γ alone, one of them had −0.6 GPa.", "lab_check": "Measured amorphous oxides with Sn, Si or Mg were compared with the nearest of our films, or with a mean of two. Films with W, Al, Hf or any other added cation weren't checked, nor were any masses, edges or permittivities. Four densities, of In–Si and In–Sn oxides, were 7.2% off in r²SCAN (root mean square), and their changes by 60% of the measured ones, which misses our bars of 5 and 50%. In–Si's three were 5 to 9% too high and In–Sn's 4% too low, but they were measured in different ways. With no bar set, ours were 16 and 21% denser than an ALD Sn–Zn oxide and SnO₂ from solution. The peaks of nine In–O, Sn–O and Zn–O bond lengths were 0.8% off (root mean square), within our bar of 2%. Against six measured gaps of oxides with Sn or Mg, HSE06's were 17 to 45% too narrow (31% on average), which misses our bar of 15%, r²SCAN's 63% and TASK's 36%, while DD-RSH-CAM's were on average 18% too wide. HISS's and DD-PBE0's were 12 and 15% off, either way (root mean squares). No method gave the changes from film to film better than guessing none, though the papers' ways of reading a gap differ by about as much as their films do. A measured gap is an extrapolated onset, which leaves out the tail states that set these.", "cell": 2, "structure_in_r²SCAN": {"cube's_side_Å": 12.7325, "positions_Å": ["Al 8.483 6.897 10.946", "Al 10.895 11.459 7.822", "Al 3.415 6.543 11.543", "Al 5.401 11.904 10.293", "Al 0.359 0.382 9.532", "Al 1.551 7.435 9.237", "Al 7.922 0.398 7.519", "Al 6.199 10.329 7.695", "Al 7.508 10.658 2.405", "Al 6.844 5.318 4.013", "Sn 5.867 8.428 0.086", "Sn 2.960 2.766 6.175", "Sn 9.187 0.908 2.222", "Sn 9.085 8.954 0.113", "Sn 12.080 3.219 5.053", "Sn 12.005 3.239 1.593", "Sn 4.001 10.105 5.613", "Sn 2.239 4.498 3.458", "Sn 10.875 11.040 11.094", "Sn 7.496 2.035 4.581", "Sn 4.189 3.325 11.896", "Sn 1.985 10.702 10.298", "Sn 8.229 10.380 5.714", "Sn 1.358 10.608 4.004", "Sn 11.867 8.050 2.437", "Sn 0.210 8.172 12.192", "Sn 0.495 3.138 11.006", "Sn 9.004 7.882 7.621", "Sn 5.651 2.370 9.026", "Sn 5.609 7.492 6.547", "Zn 3.529 4.957 8.730", "Zn 10.003 5.214 3.354", "Zn 8.068 12.344 12.338", "Zn 11.739 0.682 12.667", "Zn 9.014 7.962 3.827", "Zn 2.928 7.337 4.243", "Zn 10.615 0.023 4.824", "Zn 5.316 4.446 6.147", "Zn 10.685 5.190 6.750", "Zn 3.487 12.588 7.791", "Zn 5.119 0.678 0.256", "Zn 7.857 5.893 1.240", "Zn 1.228 5.774 6.464", "Zn 2.947 1.421 10.055", "Zn 2.674 8.120 1.569", "Zn 10.307 4.171 9.729", "Zn 2.483 1.405 1.230", "Zn 9.244 2.735 12.556", "Zn 10.350 1.885 7.401", "Zn 10.640 5.570 12.697", "Zn 0.754 10.837 0.749", "Zn 0.086 0.496 2.905", "Zn 6.513 5.771 8.762", "Zn 0.606 3.597 8.169", "Zn 8.095 3.710 7.076", "Zn 10.608 11.023 1.870", "Zn 4.195 10.839 1.991", "Zn 4.895 0.012 3.466", "Zn 0.953 9.205 7.234", "Zn 11.096 7.068 9.668", "Zn 1.148 5.286 0.438", "Zn 0.520 0.269 6.402", "Zn 7.454 4.026 11.023", "Zn 4.789 5.625 1.599", "Zn 4.760 2.934 2.913", "Zn 7.014 3.064 1.351", "Zn 8.260 9.980 9.826", "Zn 11.262 9.579 5.550", "Zn 8.999 1.104 9.966", "Zn 4.466 8.971 9.759", "O 8.118 1.797 6.453", "O 9.073 6.963 0.033", "O 12.281 4.233 9.642", "O 7.419 8.409 11.488", "O 4.278 9.193 1.061", "O 10.773 7.034 3.656", "O 9.133 8.028 9.646", "O 10.892 12.595 2.890", "O 2.362 0.940 6.646", "O 3.196 6.185 2.533", "O 8.917 10.566 11.701", "O 4.315 5.264 12.368", "O 12.306 9.458 3.935", "O 6.161 9.503 5.853", "O 6.013 4.483 2.695", "O 7.148 11.792 6.702", "O 0.515 1.559 1.176", "O 1.487 9.809 11.980", "O 0.025 11.460 10.345", "O 5.196 2.585 0.848", "O 7.174 4.007 5.256", "O 2.779 6.357 9.893", "O 3.605 11.354 4.129", "O 10.244 9.136 1.798", "O 11.689 11.494 0.257", "O 2.071 3.976 11.886", "O 5.759 6.274 4.973", "O 8.206 6.190 3.281", "O 8.293 9.869 3.793", "O 11.974 10.052 7.258", "O 7.456 6.719 7.224", "O 10.169 10.684 9.259", "O 0.145 7.456 10.311", "O 7.385 9.371 1.196", "O 1.968 10.218 5.939", "O 9.458 8.601 5.734", "O 7.228 1.054 8.979", "O 9.909 0.137 11.343", "O 4.784 2.653 7.105", "O 10.553 1.865 0.945", "O 2.958 3.035 2.304", "O 4.527 11.086 7.265", "O 4.635 0.554 9.335", "O 8.341 2.703 2.904", "O 6.522 10.905 9.378", "O 1.066 7.269 7.590", "O 5.993 2.771 11.010", "O 5.626 1.626 4.087", "O 12.167 4.055 12.449", "O 1.371 3.053 4.825", "O 8.016 4.269 0.202", "O 3.840 8.123 5.777", "O 11.818 2.313 3.347", "O 7.202 5.841 10.476", "O 11.495 1.511 5.924", "O 0.597 8.905 1.385", "O 0.646 4.632 2.200", "O 8.603 0.373 4.142", "O 10.407 4.347 5.008", "O 10.048 5.817 10.767", "O 9.600 0.258 8.114", "O 12.500 1.276 11.021", "O 11.099 9.059 11.783", "O 8.033 9.642 7.669", "O 12.049 6.812 0.679", "O 12.201 0.019 8.040", "O 2.058 12.416 9.277", "O 10.477 4.564 1.657", "O 12.480 4.393 6.651", "O 4.003 10.769 10.497", "O 1.276 11.692 2.307", "O 10.064 11.312 6.058", "O 4.912 5.814 7.599", "O 1.604 5.994 4.650", "O 5.465 8.682 8.202", "O 7.958 1.335 0.636", "O 2.298 4.270 7.378", "O 10.630 6.767 7.763", "O 2.167 9.118 9.116", "O 6.145 12.310 11.823", "O 8.702 11.697 1.573", "O 5.989 11.337 2.730", "O 6.846 3.876 8.478", "O 2.018 7.010 12.595", "O 3.901 0.064 1.674", "O 9.143 2.923 10.645", "O 6.182 6.832 1.148", "O 3.310 1.471 11.979", "O 9.884 3.698 7.842", "O 3.871 3.327 9.758", "O 4.549 7.880 11.347", "O 2.483 9.012 3.345", "O 1.233 2.092 9.254", "O 3.873 3.921 4.797", "O 0.264 12.223 4.694"], "greatest_shear_stress_from_being_held_cubic_GPa": 1.7}, "network_in_r²SCAN": {"percent_of_atoms_by_their_number_of_bonds": {"Al": {"4": 60, "5": 30, "6": 10}, "Sn": {"5": 45, "6": 55}, "Zn": {"4": 70, "5": 28, "6": 2}, "O": {"3": 54, "4": 46}}, "bonds'_quartiles_Å": {"Al–O": [1.769, 1.797, 1.873], "Sn–O": [2.002, 2.053, 2.104], "Zn–O": [1.945, 2.0, 2.069]}, "percent_of_linked_polyhedra_that_share": {"a corner": 79, "an edge": 20, "a face": 1}, "radius_of_a_cell's_widest_void_to_the_nuclei_Å": 2.7, "Bragg_strength": 0.17, "percent_of_crystal-like_atoms": 0, "mean_Bader_charges_e": {"Al": 2.58, "Sn": 2.52, "Zn": 1.32, "O": -1.36}}, "edge_states_in_HSE06": {"highest_filled": {"atoms_that_it_is_spread_over": 11, "percent_on": {"Al": 0, "Sn": 1, "Zn": 14, "O": 85}}, "lowest_empty": {"atoms_that_it_is_spread_over": 139, "percent_on": {"Al": 3, "Sn": 20, "Zn": 25, "O": 52}}}, "warnings_on_these_values": ["permittivities: soft_polar_mode", "DD-PBE0's ε∞: coarse_field_mesh"], "values": {"gap, in eV": {"r²SCAN": 1.48, "TASK": 2.42, "HSE06": 2.63, "HISS": 3.54, "DD-PBE0": 3.69, "DD-RSH-CAM": 4.52}, "valence edge against a reference at the O atoms, in eV": {"r²SCAN": -10.03, "TASK": -10.52, "HSE06": -10.87, "HISS": -11.89, "DD-PBE0": -11.55, "DD-RSH-CAM": -12.39}, "conduction edge against a reference at the O atoms, in eV": {"r²SCAN": -8.55, "TASK": -8.1, "HSE06": -8.24, "HISS": -8.35, "DD-PBE0": -7.86, "DD-RSH-CAM": -7.88}, "electron's effective mass, in m₀": {"r²SCAN": 0.276, "TASK": 0.34, "HSE06": 0.299}, "optical permittivity ε∞": {"r²SCAN": 3.85, "DD-PBE0": 3.43}, "ions' part of the static permittivity": {"r²SCAN": 8.4}, "density, in g/cm³": {"r²SCAN": 5.45}, "mean Al–O bond, in Å": {"r²SCAN": 1.826}, "mean Sn–O bond, in Å": {"r²SCAN": 2.065}, "mean Zn–O bond, in Å": {"r²SCAN": 2.025}, "mean number of bonds of Al": {"r²SCAN": 4.5}, "mean number of bonds of Sn": {"r²SCAN": 5.55}, "mean number of bonds of Zn": {"r²SCAN": 4.33}, "mean number of bonds of O": {"r²SCAN": 3.46}}, "ageing_in_r²SCAN": {"trials": 355, "distinct_lower_forms_found,_summed_over_their_rounds": 0, "lower_forms_taken": 0, "each_cell's_fall_in_energy_eV": [0.0], "like_trials_afterwards_at_random_sites": 24, "falls_of_over_0.04_eV_in_those": []}, "note_on_the_runs": "A run of the ageing, or of its test, holds up to about 50 relaxations, of which only the longest gives the steps and atoms below. A figure in a warning there is one run's.", "run_times": ["anneals by molecular dynamics, and relaxations with a learned potential, and not DFT, 3 runs (165 atoms): 97 to 945 s each on one shared H100.", "r²SCAN relaxation of the atoms and the volume, in our DFT code (165 atoms): 37 s on 16 vCPUs (AMD EPYC).", "rough r²SCAN relaxations that age the cell, in our DFT code, 119 runs (164 to 166 atoms): 176 to 1,633 s each on 8 vCPUs (AMD EPYC, Intel Xeon).", "permittivities by perturbation theory, in r²SCAN and then DD-PBE0, in our DFT code (165 atoms): 92 s on one H100.", "single points in r²SCAN, TASK, HSE06, HISS, DD-PBE0, DD-RSH-CAM, with the search for lower states, in our DFT code (165 atoms): 181 s on one H100.", "effective masses by perturbation theory, in r²SCAN, TASK and HSE06, in our DFT code (165 atoms): 24 s on one H100.", "r²SCAN relaxations that test the cell's ageing, in our DFT code (165 atoms): 1,842 s on 16 vCPUs (AMD EPYC)."]}